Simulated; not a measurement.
{"formula": "LaPd2As2", "space_group": "I4/mmm", "property": "sound speeds, the Debye temperature, and rough estimates of the thermal conductivity", "method": {"name": "Christoffel's equation for sound, starting from the crystal as relaxed in r²SCAN", "program": "VASP 6.6.1", "run_in": "r²SCAN", "by_quantity": ["Debye temperature, longitudinal speed of sound, transverse speed of sound: r²SCAN, from the elastic constants"], "in_general": "The elastic constants, from strained cells in the ground state's own method, give the speeds and the Debye temperature. Cahill's model gives the conductivity of a glass, and Slack's formula a rough one for the crystal, with no scattering calculated and the anharmonicity guessed from Poisson's ratio. In our test on 51 measured crystals, with r²SCAN's elastic constants, Slack's was typically off by a factor of 2.6, either way. The ground state's own program gives the stresses. Our own scripts fit the elastic constants to them, and apply the published formulas."}, "structure": {"cell": {"a": 4.336, "c": 10.401}, "sites": [["La", "2a", 0, 0, 0], ["Pd", "4d", 0, 0.5, 0.25], ["As", "4e", 0, 0, 0.3793]], "relaxed_in": "r²SCAN", "starting_structure": "a calculated one from the Materials Project"}, "values": {"longitudinal_sound_speed_of_a_polycrystal_in_km/s": 4.45, "shear_sound_speed_of_a_polycrystal_in_km/s": 2.2, "Debye_mean_of_the_sound_speeds_in_km/s": 2.45, "highest_sound_speed_in_any_direction_in_km/s": 4.65, "lowest_sound_speed_in_any_direction_in_km/s": 1.82, "acoustic_impedance_of_a_polycrystal_in_MRayl": 37.9, "Debye_temperature_from_the_elastic_constants_in_K": 271, "least_lattice_thermal_conductivity_at_300_K_by_Cahill's_model_in_W/(m_K)": 0.63, "lattice_thermal_conductivity_at_300_K_by_Slack's_formula_in_W/(m_K)": null}, "notes_on_the_results": {"notes": ["Sound, from the elastic constants by VASP's r²SCAN: in a polycrystal 4.45 km/s lengthwise and 2.20 in shear, from a bulk modulus of 114 GPa, a shear modulus of 41.0 GPa and a density of 8.52 g/cm³. Its acoustic impedance is 37.9 MRayl.", "The three waves' speeds in km/s are 4.51, 2.47 and 1.85 along a; 4.31, 2.47 and 2.47 along c. Over all directions they range from 1.82 to 4.65.", "Debye temperature: 271 K, from a mean speed of 2.45 km/s, which is over the single crystal's directions and weights the slowest waves most.", "Cahill's model gives 0.63 W/(m K) at 300 K for the conductivity that its lattice would have as a glass, which is roughly the least that it could have.", "In r²SCAN it is a metal, whose electrons carry and scatter heat, so Slack's estimate is left out."]}, "run_times": {"this_calculation": ["The learned potential PET-OMat, finite-difference Hessian to precondition DFT's relaxation, 4 runs (5 atoms): 9 to 11 s each on 4 vCPUs (AMD EPYC), summing to 41 s.", "VASP, r²SCAN relaxation in a fixed cell for the elastic constants, 4 runs (5 atoms, 16×16×16 k-mesh): from 16 min (2 steps) to 76 min (3 steps) on 32 vCPUs (AMD EPYC), summing to 3.0 h.", "Together these used 96 vCPU-hours."]}}